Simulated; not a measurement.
{"formula": "K2AuP", "space_group": "Cmcm", "property": "effective masses", "method": {"name": "r²SCAN+rVV10 without spin–orbit coupling or phonons, as the bare bands' conductivity masses, averaged over each edge's carriers at 300 K", "program": "The DFT code and BoltzTraP2 26.3.1", "known_error": "In our tests against HSE06 with spin–orbit coupling, r²SCAN's mean masses were 8% off for the electrons of 12 semiconductors and 13% off for the holes of nine, which were mostly too light."}, "notes": ["A carrier's mass is the harmonic mean over directions.", "The distance to the next band is the least at one k-point, among the states within 0.1 eV of the edge.", "Spin–orbit coupling on its heavy atoms can change the masses markedly.", "The remaining notes are on the crystal's structure and ground state.", "The gap in r²SCAN+rVV10 is typically 20 to 30% too narrow, by our tests."], "structure": {"cell": {"a": 9.68, "b": 7.396, "c": 6.086}, "sites": [["K", "8g", 0.1716, 0.3541, 0.25], ["Au", "4a", 0, 0, 0], ["P", "4c", 0, 0.7485, 0.25]], "relaxed_in": "r²SCAN+rVV10", "starting_structure": "a measured one from the Crystallography Open Database"}, "values": {"electron_mass_mₑ": 0.3, "electron_masses_by_direction_mₑ": {"along c": 0.14, "along a": 0.65, "along b": 0.8}, "electron_density_of_states_mass_mₑ": 0.4, "effective_density_of_conduction_states_at_300_K_per_cm3": 6.4e+18, "conduction_bottom_at": "Γ", "distance_to_the_next_conduction_band_eV": 0.66, "hole_mass_mₑ": 2.4, "hole_masses_by_direction_mₑ": {"along b": 1.7, "along c": 2.3, "along a": 5.0}, "hole_density_of_states_mass_mₑ": 3.0, "effective_density_of_valence_states_at_300_K_per_cm3": 1.3e+20, "valence_top_at": "Γ", "distance_to_the_next_valence_band_eV": 0.58}, "ground_state": {"method": "r²SCAN+rVV10", "program": "dft", "energy_above_hull_meV_per_atom": 0, "magnetic_order": "none"}, "run_times": {"this_property": ["r²SCAN+rVV10 single point with band energies (8 atoms, 48 k-points, bands at 48 k-points): 13 s on 4 vCPUs (AMD EPYC).", "r²SCAN+rVV10 single point with band energies, 5 runs (8 atoms, 48 k-points): from 7 s (bands at 252 k-points) to 10 s (bands at 320 k-points) on 16 vCPUs (AMD EPYC), summing to 40 s.", "BoltzTraP2, band interpolation and Boltzmann transport (8 atoms, 3 bands, 797 irreducible k-points): 28 s on 4 vCPUs (AMD EPYC).", "Together these used 13 vCPU-minutes."]}}